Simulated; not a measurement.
{"formula": "C16H11ClOSe", "space_group": "P-1", "property": "orbital make-up of the electronic states", "method": {"name": "r²SCAN+rVV10, with Löwdin's projections of the states", "program": "our DFT code", "known_error": "In our tests on 61 crystals, our DFT code and VASP agreed within 0.05 eV on a centre and 1 point on a share nine times in ten, but another choice of orbitals often changes a share by 10 to 60% of itself, and typically moves a centre by 0.1 eV, or by 0.3 for an early metal's d and 0.7 for a metal's p."}, "notes": ["Our DFT code projects the states on free atoms' orbitals, made orthogonal by Löwdin's method, and our own script averages over energy, so counts and shares are approximate.", "A shell's centre is the mean energy of the middle 80% of its filled states, over all its element's atoms, and its marks are the means around their 10% and 90% points. Its count includes its share of the bonds, so a formally empty shell has one too.", "What a shell has below the lowest energy that is counted, as in the 2s bands of N, O and F, is left out, so its count can be short.", "Energies are from the valence-band top, and states are counted down to −12 eV. A shell may have gaps between its marks, so its centre is a mean and needn't be a level. Weight in a distant band can pull a mark far out, and the centre too.", "The shares of the highest filled and the lowest empty state are means over any states that are degenerate with them. Those within 0.3 eV can differ, since a flatter band nearby can outweigh that state.", "The rest of the states lies in shells that aren't named, such as most elements' outer s, or in no orbital, as between the atoms.", "These states are calculated without spin–orbit coupling, which would split Se 4p.", "The remaining notes are on the crystal's structure and ground state.", "In a crystal of molecules, the gap in r²SCAN+rVV10 was typically 35 to 45% narrower than by G₀W₀ in our tests."], "values": {"filled_shells": {"C 2p": {"electrons_per_atom": 2.8, "centre_eV": -4.77, "lower_mark_eV": -9.4, "upper_mark_eV": -1.1}, "H 1s": {"electrons_per_atom": 0.7, "centre_eV": -5.93, "lower_mark_eV": -9.9, "upper_mark_eV": -3.2}, "O 2p": {"electrons_per_atom": 4.8, "centre_eV": -2.12, "lower_mark_eV": -5.2, "upper_mark_eV": -0.5}, "Se 4p": {"electrons_per_atom": 2.7, "centre_eV": -4.46, "lower_mark_eV": -7.3, "upper_mark_eV": -1.7}, "Cl 3p": {"electrons_per_atom": 5.1, "centre_eV": -3.75, "lower_mark_eV": -7.0, "upper_mark_eV": -1.9}}, "shares_within_0.3_eV_of_the_valence_band_top_percent": {"C 2p": 93, "O 2p": 3, "Se 4p": 1, "the rest": 2}, "shares_within_0.3_eV_of_the_conduction_band_bottom_percent": {"C 2p": 93, "Se 4p": 1, "the rest": 5}, "shares_of_the_highest_filled_state_percent": {"C 2p": 94, "O 2p": 4, "Se 4p": 1, "the rest": 1}, "shares_of_the_lowest_empty_state_percent": {"C 2p": 93, "Se 4p": 1, "the rest": 5}}, "structure": {"cell": {"a": 7.537, "b": 9.158, "c": 9.809, "alpha": 84.48, "beta": 73.27, "gamma": 82.97}, "sites": [["C", "2i", 0.0485, 0.2839, 0.4293], ["C", "2i", 0.0742, 0.8991, 0.6704], ["C", "2i", 0.0946, 0.0135, 0.3072], ["C", "2i", 0.0949, 0.7638, 0.6115], ["C", "2i", 0.1781, 0.2931, 0.8847], ["C", "2i", 0.1903, 0.3418, 1.0094], ["C", "2i", 0.2179, 0.1973, 0.4077], ["C", "2i", 0.2183, 0.385, 0.758], ["C", "2i", 0.2386, 0.0637, 0.3462], ["C", "2i", 0.2438, 0.4836, 0.0135], ["C", "2i", 0.2618, 0.534, 0.1399], ["C", "2i", 0.2688, 0.523, 0.7606], ["C", "2i", 0.2848, 0.578, 0.8858], ["C", "2i", 0.3158, 0.6712, 0.1418], ["C", "2i", 0.3407, 0.7186, 0.8911], ["C", "2i", 0.355, 0.7647, 0.0164], ["H", "2i", 0.0301, 0.3884, 0.4773], ["H", "2i", 0.113, 0.9074, 0.2622], ["H", "2i", 0.1355, 0.1844, 0.8834], ["H", "2i", 0.1596, 0.2717, 0.1072], ["H", "2i", 0.1885, 0.9387, 0.6979], ["H", "2i", 0.2093, 0.3487, 0.6583], ["H", "2i", 0.2356, 0.462, 0.2363], ["H", "2i", 0.3314, 0.2347, 0.4377], ["H", "2i", 0.3338, 0.704, 0.2397], ["H", "2i", 0.3777, 0.79, 0.7945], ["H", "2i", 0.4013, 0.8721, 0.0178], ["O", "2i", 0.3098, 0.5241, 0.4658], ["Se", "2i", 0.3328, 0.64, 0.5786], ["Cl", "2i", 0.4498, 0.9536, 0.3199]], "relaxed_in": "r²SCAN+rVV10", "starting_structure": "a measured one from the Crystallography Open Database"}, "ground_state": {"method": "r²SCAN+rVV10", "program": "our DFT code", "energy_above_hull_meV_per_atom": 254, "magnetic_order": "none"}, "notes_on_the_results": {"notes": ["The remaining notes are on the crystal's structure and ground state.", "Its volume ends 6% smaller than in the measured structure from which it began. The calculation leaves out thermal and zero-point expansion."]}, "run_times": {"this_property": ["Our DFT code, r²SCAN+rVV10 single point with density of states (60 atoms, 36 k-points, 288-point k-mesh for the density of states): 98 s on 16 vCPUs (AMD EPYC)."]}}